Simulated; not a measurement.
{"formula": "Y5Ge4", "space_group": "Cmce", "property": "pair of antisites", "of": {"defect": "Ge and Y on each other's sites", "ends_as": "another defect, in which an exchanged atom lies far from the site that it was given", "charge": 0}, "method": {"name": "r²SCAN supercell, relaxed in a fixed cell", "program": "dft", "known_error": "It wasn't checked against measurement; in our tests larger cells changed it by up to 0.52 eV, and may change it by more where the two atoms aren't neighbours or leave their sites."}, "notes": ["Two nearby atoms of unlike elements, from among Ge and Y, were exchanged in a supercell of 54 atoms that repeats every 10.9 Å, and all atoms were relaxed in the fixed cell.", "An element's sites are numbered in the order in which the structure lists them."], "caution": "Some of these results are doubtful; see the notes after them.", "values": {"energy_to_exchange_two_nearby_atoms_eV": 4.78}, "structure": {"cell": {"a": 14.752, "b": 7.704, "c": 7.717}, "sites": [["Y", "4a", 0, 0, 0], ["Y", "16g", 0.139, 0.1712, 0.3335], ["Ge", "8d", 0.203, 0, 0], ["Ge", "8f", 0, 0.1269, 0.6278]], "relaxed_in": "r²SCAN", "starting_structure": "a measured one from the Crystallography Open Database"}, "ground_state": {"method": "r²SCAN", "program": "dft", "energy_above_hull_meV_per_atom": 10, "magnetic_order": "none"}, "notes_on_the_results": {"notes": ["The cheapest pair that stays exchanged is Ge2–Y1 (3.03 Å), whose exchange takes 4.78 eV.", "The exchanged Y ends 1.5 Å from the site that it was given, so the energy is that of what the swap turns into, and not of a plain pair of antisites. The distances that shorten by 0.4 Å or more, to under 3.6 Å, are 2 Ge–Y from 3.55 to 2.92 Å, 1 Ge–Y from 4.29 to 3.00 Å, 1 Ge–Ge from 3.03 to 2.42 Å, 2 Ge–Y from 4.26 to 3.14 Å and 2 Ge–Y from 4.30 to 3.56 Å. In all, 1 Ge and 3 Y move by 0.7 to 1.5 Å.", "One Y lies 7.3 Å away, about as far as the supercell reaches, yet its bond to one Ge, which is 4.3 Å from the defect, goes from 3.04 to 2.92 Å. So the distortion may be that of the defect and its copies together, and a lone one's may differ. A learned potential (PET-OMat) gave DFT its first guesses, and found no other low minimum by pushing the atoms around this pair, leaving aside any in which it goes back. Also relaxed: Ge2–Y2 (3.02 Å), 0.45 eV higher; Ge2–Y2 (5.81 Å), 1.15 eV higher; another Ge2–Y2 (5.81 Å), 1.15 eV higher; Ge1–Y1 (2.99 Å), 1.27 eV higher; Ge2–Y2 (5.40 Å), 1.96 eV higher; Ge2–Y2 (5.83 Å), 2.08 eV higher; Ge2–Y2 (5.56 Å), 2.22 eV higher. Part of that comparison is only on the relaxation's coarser k-points. Ge1–Y2 (2.99 Å), Ge1–Y2 (3.04 Å), Ge2–Y2 (3.09 Å), Ge2–Y2 (3.08 Å), Ge1–Y2 (2.97 Å), Ge1–Y2 (4.30 Å), Ge2–Y2 (6.01 Å) and Ge2–Y2 (5.79 Å) don't count, since on relaxing one of the two atoms goes back to its own site, or to another site of its element, or a like atom takes the site that it left. But the exchange of Ge1–Y2 (2.99 Å) then leaves another defect, with an atom of Ge 2.1 Å from the nearest Ge site. That takes only about 2.8 eV, on the relaxation's k-points and with no further check, so the crystal may disorder more easily than its swap suggests.", "The remaining notes are on the crystal's structure and ground state.", "The crystal's relaxation moved far from the starting structure.", "The crystal's relaxation began in space group Pnma with 36 atoms in the primitive cell, and ended within 0.03 Å of the higher symmetry of space group Cmce."]}, "run_times": {"this_property": ["The learned potential PET-OMat, relaxations of a supercell with an antisite pair, 2 runs (54 atoms, 8 defect positions): 56 to 57 s each on 16 vCPUs.", "r²SCAN relaxation in a fixed cell, 3 runs (54 atoms, 12 k-points): from 1.7 min (5 steps) to 3.8 min (6 steps) on 4 vCPUs, summing to 8.7 min.", "r²SCAN relaxation in a fixed cell, 9 runs (54 atoms, 12 k-points): from 4 s (5 steps) to 11 s (30 steps) on one H100 GPU, summing to 69 s.", "r²SCAN relaxation in a fixed cell, 5 runs (54 atoms, 12 k-points): from 69 s (9 steps) to 2.5 min (22 steps) on 16 vCPUs, summing to 9.3 min.", "r²SCAN single point, 2 runs (18 atoms): 13 s (36 k-points) and 3.3 min (360 k-points) on 4 vCPUs.", "r²SCAN single point, 2 runs (54 atoms, 120 k-points): 2.2 to 9.1 min each on 16 vCPUs.", "Together these used 6.8 vCPU-hours and 69 s of an H100.", "Its runs, timed or not, include those on the perfect crystal."]}}